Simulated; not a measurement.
{"pair": "Sr–Ru", "atomic_numbers": [38, 44], "series": ["Short-range repulsion between Sr and another atom", "Short-range repulsion between Ru and another atom"], "about": "The energy of two neutral atoms as they're pushed together, over that of the separate atoms in the same method. It sets how an ion scatters and slows in plasma etching, sputtering and implantation. Each value is that of the lowest electronic state found with the nuclei at rest. A real collision can be too fast to stay in that state, and can eject electrons, and in a solid the neighbours change the last few eV.", "method": "All-electron calculations in PySCF, spin-unrestricted, with scalar relativity (spin-free X2C), Gaussian nuclei, density fitting and no spin–orbit coupling. The basis is Dyall's uncontracted all-electron triple-zeta one, to which we added even-tempered diffuse functions, and d and f functions in its gaps. It has no counterpoise correction. Of the functionals, r²SCAN is the main one, and only ωB97M-V has a term for dispersion.", "search": "At each distance r²SCAN searched the spins and the numbers of filled σ, π, δ and φ orbitals, in the like double-zeta basis, with real orbitals and the symmetry C2v. It moved one electron at a time, tried the neighbouring distances' configurations and orbitals, and tried opposite spins on the two atoms. The other methods ranked up to twelve of its configurations within 2 eV of its lowest, in that basis. Its own lowest few and each of theirs were then run in the triple-zeta basis, where each method gives its lowest. They all start from r²SCAN's orbitals, so they can miss a state that it puts higher or lacks, as where Hartree–Fock would part the two spins further, or slide into another of the same symmetry. No solution's stability was tested, so one may be a saddle point, and too high. For each free atom, up to eight within 2 eV were run in every method. A d-block atom was also run from every high-spin filling of its s and d orbitals, and of their hybrids. Under about 100 eV, Hartree–Fock then made a like search of its own for the pair, and gives the lower of its two results. MP2 and CCSD(T) weren't run on that search's states.", "correlated_methods": "CCSD(T) is unrestricted MP2 in the triple-zeta basis, plus the difference between CCSD(T) and MP2 in the double-zeta one, without its highest empty orbitals. For the pair it's the lowest over the configurations that are lowest in r²SCAN, ωB97M-V or MP2. A run with an amplitude over 0.6 has broken down, and isn't counted, for the pair or for an atom. CCSD(T) also needs the same Hartree–Fock determinant in both bases. So under 100 eV it isn't given where a jump in the difference between their MP2 correlation energies suggests otherwise, as at about 0.2% of points. MP2 and CCSD(T) correlate the outer 36 of the 82 electrons, and are given only at distances where a gap still lies between those and the rest. In MP2 tests of four heavy pairs that freeze shallow shells, that raised the repulsion by up to 4% at 20 to 110 eV, and by up to 16% at a few eV.", "formulas": "ZBL, Kr–C and Molière aren't calculations of this pair. They're the general screened Coulomb formulas that simulators of sputtering and implantation use, with the last two on Firsov's screening length, as in SDTrimSP's manual (Mutzke et al., report IPP 2019-02).", "numerical_checks": "A sample of 89 pairs was searched again, about twice as widely. Atoms with open d shells are the hardest to search, and there is one such atom in 39 of those pairs, and two in 14. Of the sample's 1845 distances, the second search was over 0.05 eV lower at 5 (at worst by 0.08 eV, for Mg–La at 2.2 Å, or 4% of its energy of 2.11 eV), and the first at 4 (at worst by 0.12 eV, for Br–Zr at 2 Å, or 7.1% of its energy of -1.67 eV). At 24 test geometries of 12 pairs, a much finer grid, exact integrals on the same density, and dropping fewer nearly dependent functions each moved r²SCAN's repulsion by at most 0.004 eV, and at most 0.7%.", "lab_check": "This sort of pair hasn't been checked against measurements, which we have only for pairs of noble gases. Pairs of noble gases missed our check against 26 curves of 14 pairs, which were fitted to the scattering of fast beams between 1954 and 1974, and mostly come from one review (Leonas, Sov. Phys. Usp. 15, 266 (1973)). At the middles of those curves, from 0.4 to 78 eV, r²SCAN's closest approach is off by a mean 5.4% (the mark was 5%, the signed mean is +3.7% and the worst 13%), CCSD(T)'s by 5.4% and the ZBL formula's by 9.7%. In its changes between pairs, of a mean 0.61 Å, r²SCAN is off by 21% (the mark was a third), with the right sign in 219 of the 222 over 0.1 Å.", "doubts": ["Some of these results are doubtful; see the notes after them."], "free_atoms_in_r²SCAN": {"Sr": {"spin": 0, "highest_filled_level_eV": -3.58}, "Ru": {"spin": 4, "highest_filled_level_eV": -4.29}}, "energies_eV": [{"distance_Å": 0.3, "r²SCAN": 10120.1, "LDA": 10093.8, "PBE0": 10114.0, "ωB97M-V": 10120.0, "Hartree–Fock": 10135.6, "ZBL": 10334.8, "Kr–C": 9903.6, "Molière": 10478.4}, {"distance_Å": 0.35, "r²SCAN": 6832.7, "LDA": 6811.8, "PBE0": 6828.3, "ωB97M-V": 6833.3, "Hartree–Fock": 6845.4, "ZBL": 6930.6, "Kr–C": 6639.6, "Molière": 7344.4}, {"distance_Å": 0.4, "r²SCAN": 4860.2, "LDA": 4843.3, "PBE0": 4858.1, "ωB97M-V": 4861.8, "Hartree–Fock": 4876.1, "ZBL": 4810.0, "Kr–C": 4595.6, "Molière": 5309.5}, {"distance_Å": 0.45, "r²SCAN": 3430.0, "LDA": 3416.8, "PBE0": 3427.6, "ωB97M-V": 3430.4, "Hartree–Fock": 3438.0, "MP2": 3432.1, "CCSD(T)": 3433.7, "ZBL": 3431.3, "Kr–C": 3263.7, "Molière": 3924.1}, {"distance_Å": 0.5, "r²SCAN": 2454.9, "LDA": 2444.1, "PBE0": 2453.3, "ωB97M-V": 2455.5, "Hartree–Fock": 2461.8, "MP2": 2455.7, "CCSD(T)": 2457.3, "ZBL": 2503.1, "Kr–C": 2367.8, "Molière": 2947.6}, {"distance_Å": 0.6, "r²SCAN": 1366.3, "LDA": 1357.9, "PBE0": 1365.7, "ωB97M-V": 1367.2, "Hartree–Fock": 1373.6, "MP2": 1366.8, "CCSD(T)": 1368.2, "ZBL": 1403.5, "Kr–C": 1311.9, "Molière": 1721.2}, {"distance_Å": 0.7, "r²SCAN": 819.6, "LDA": 812.7, "PBE0": 819.3, "ωB97M-V": 820.6, "Hartree–Fock": 828.0, "MP2": 819.1, "CCSD(T)": 821.5, "ZBL": 829.4, "Kr–C": 766.2, "Molière": 1037.3}, {"distance_Å": 0.8, "r²SCAN": 503.7, "LDA": 498.0, "PBE0": 503.6, "ωB97M-V": 504.7, "Hartree–Fock": 512.1, "MP2": 503.3, "CCSD(T)": 505.6, "ZBL": 509.6, "Kr–C": 465.3, "Molière": 639.0}, {"distance_Å": 0.9, "r²SCAN": 307.0, "LDA": 302.3, "PBE0": 307.0, "ωB97M-V": 308.0, "Hartree–Fock": 314.6, "MP2": 306.3, "CCSD(T)": 308.6, "ZBL": 322.8, "Kr–C": 290.7, "Molière": 400.0}, {"distance_Å": 1.0, "r²SCAN": 186.4, "LDA": 182.6, "PBE0": 186.5, "ωB97M-V": 187.3, "Hartree–Fock": 193.4, "MP2": 185.6, "CCSD(T)": 187.8, "ZBL": 209.7, "Kr–C": 185.6, "Molière": 253.6}, {"distance_Å": 1.1, "r²SCAN": 113.9, "LDA": 110.7, "PBE0": 114.1, "ωB97M-V": 114.8, "Hartree–Fock": 120.6, "MP2": 113.1, "CCSD(T)": 115.2, "ZBL": 139.3, "Kr–C": 120.5, "Molière": 162.4}, {"distance_Å": 1.2, "r²SCAN": 69.92, "LDA": 67.09, "PBE0": 70.14, "ωB97M-V": 70.74, "Hartree–Fock": 76.37, "MP2": 69.0, "CCSD(T)": 71.14, "ZBL": 94.28, "Kr–C": 79.16, "Molière": 104.9}, {"distance_Å": 1.3, "r²SCAN": 42.64, "LDA": 40.03, "PBE0": 42.88, "ωB97M-V": 43.4, "Hartree–Fock": 48.99, "MP2": 41.53, "CCSD(T)": 43.74, "ZBL": 64.97, "Kr–C": 52.52, "Molière": 68.19}, {"distance_Å": 1.4, "r²SCAN": 25.45, "LDA": 22.98, "PBE0": 25.7, "ωB97M-V": 26.15, "Hartree–Fock": 31.72, "MP2": 24.14, "CCSD(T)": 26.42, "ZBL": 45.5, "Kr–C": 35.12, "Molière": 44.61}, {"distance_Å": 1.5, "r²SCAN": 14.59, "LDA": 12.24, "PBE0": 14.87, "ωB97M-V": 15.25, "Hartree–Fock": 20.79, "MP2": 13.12, "CCSD(T)": 15.45, "ZBL": 32.33, "Kr–C": 23.64, "Molière": 29.33}, {"distance_Å": 1.6, "r²SCAN": 7.825, "LDA": 5.592, "PBE0": 8.144, "ωB97M-V": 8.461, "Hartree–Fock": 13.97, "MP2": 6.23, "CCSD(T)": 8.595, "ZBL": 23.29, "Kr–C": 15.99, "Molière": 19.37}, {"distance_Å": 1.8, "r²SCAN": 1.455, "LDA": -0.599, "PBE0": 1.858, "ωB97M-V": 2.056, "Hartree–Fock": 6.673, "MP2": -0.218, "CCSD(T)": 2.077, "ZBL": 12.52, "Kr–C": 7.413, "Molière": 8.543}, {"distance_Å": 2.0, "r²SCAN": -0.778, "LDA": -2.288, "PBE0": -0.262, "ωB97M-V": 0.076, "Hartree–Fock": 3.709, "MP2": -0.879, "CCSD(T)": 0.066, "ZBL": 7.002, "Kr–C": 3.483, "Molière": 3.816}, {"distance_Å": 2.2, "r²SCAN": -1.347, "LDA": -2.684, "PBE0": -0.82, "ωB97M-V": -0.569, "Hartree–Fock": 2.283, "MP2": -1.036, "CCSD(T)": -0.713, "ZBL": 4.038, "Kr–C": 1.654, "Molière": 1.721}], "closest_approach": {"about": "The turning point of a head-on collision with that energy in the centre-of-mass frame, by interpolating each method's energies.", "values": [{"energy_eV": 1, "distance_Å": {"r²SCAN": 1.827, "LDA": 1.72, "PBE0": 1.856, "ωB97M-V": 1.879, "MP2": 1.718, "CCSD(T)": 1.882, "ZBL": 2.745, "Kr–C": 2.336, "Molière": 2.338}, "formulas'_errors_in_%_of_r²SCAN's_distance": {"ZBL": 50.3, "Kr–C": 27.9, "Molière": 28.0}, "of_the_methods_but_Hartree–Fock": {"spread_in_%_of_r²SCAN's_distance": 8.9, "against_ZBL": "all stop the atoms closer together"}}, {"energy_eV": 3, "distance_Å": {"r²SCAN": 1.728, "LDA": 1.658, "PBE0": 1.743, "ωB97M-V": 1.751, "Hartree–Fock": 2.083, "MP2": 1.661, "CCSD(T)": 1.752, "ZBL": 2.312, "Kr–C": 2.04, "Molière": 2.06}, "formulas'_errors_in_%_of_r²SCAN's_distance": {"ZBL": 33.8, "Kr–C": 18.0, "Molière": 19.2}, "of_the_methods_but_Hartree–Fock": {"spread_in_%_of_r²SCAN's_distance": 5.4, "against_ZBL": "all stop the atoms closer together"}}, {"energy_eV": 10, "distance_Å": {"r²SCAN": 1.562, "LDA": 1.528, "PBE0": 1.567, "ωB97M-V": 1.573, "Hartree–Fock": 1.687, "MP2": 1.54, "CCSD(T)": 1.575, "ZBL": 1.876, "Kr–C": 1.722, "Molière": 1.761}, "formulas'_errors_in_%_of_r²SCAN's_distance": {"ZBL": 20.1, "Kr–C": 10.2, "Molière": 12.8}, "of_the_methods_but_Hartree–Fock": {"spread_in_%_of_r²SCAN's_distance": 3.0, "against_ZBL": "all stop the atoms closer together"}}, {"energy_eV": 30, "distance_Å": {"r²SCAN": 1.369, "LDA": 1.353, "PBE0": 1.37, "ωB97M-V": 1.373, "Hartree–Fock": 1.413, "MP2": 1.361, "CCSD(T)": 1.375, "ZBL": 1.523, "Kr–C": 1.44, "Molière": 1.495}, "formulas'_errors_in_%_of_r²SCAN's_distance": {"ZBL": 11.2, "Kr–C": 5.2, "Molière": 9.2}, "of_the_methods_but_Hartree–Fock": {"spread_in_%_of_r²SCAN's_distance": 1.6, "against_ZBL": "all stop the atoms closer together"}}, {"energy_eV": 100, "distance_Å": {"r²SCAN": 1.127, "LDA": 1.12, "PBE0": 1.127, "ωB97M-V": 1.128, "Hartree–Fock": 1.141, "MP2": 1.125, "CCSD(T)": 1.129, "ZBL": 1.185, "Kr–C": 1.144, "Molière": 1.211}, "formulas'_errors_in_%_of_r²SCAN's_distance": {"ZBL": 5.1, "Kr–C": 1.5, "Molière": 7.5}, "of_the_methods_but_Hartree–Fock": {"spread_in_%_of_r²SCAN's_distance": 0.8, "against_ZBL": "all stop the atoms closer together"}}, {"energy_eV": 300, "distance_Å": {"r²SCAN": 0.905, "LDA": 0.902, "PBE0": 0.905, "ωB97M-V": 0.905, "Hartree–Fock": 0.91, "MP2": 0.904, "CCSD(T)": 0.906, "ZBL": 0.917, "Kr–C": 0.893, "Molière": 0.963}, "formulas'_errors_in_%_of_r²SCAN's_distance": {"ZBL": 1.3, "Kr–C": -1.3, "Molière": 6.4}, "of_the_methods_but_Hartree–Fock": {"spread_in_%_of_r²SCAN's_distance": 0.5, "against_ZBL": "all stop the atoms closer together"}}, {"energy_eV": 1000, "distance_Å": {"r²SCAN": 0.66, "LDA": 0.659, "PBE0": 0.66, "ωB97M-V": 0.66, "Hartree–Fock": 0.662, "MP2": 0.66, "CCSD(T)": 0.66, "ZBL": 0.663, "Kr–C": 0.649, "Molière": 0.707}, "formulas'_errors_in_%_of_r²SCAN's_distance": {"ZBL": 0.5, "Kr–C": -1.6, "Molière": 7.2}, "of_the_methods_but_Hartree–Fock": {"spread_in_%_of_r²SCAN's_distance": 0.3, "against_ZBL": "all stop the atoms closer together"}}, {"energy_eV": 3000, "distance_Å": {"r²SCAN": 0.4697, "LDA": 0.4691, "PBE0": 0.4696, "ωB97M-V": 0.4697, "Hartree–Fock": 0.47, "MP2": 0.4695, "CCSD(T)": 0.4696, "ZBL": 0.4709, "Kr–C": 0.4628, "Molière": 0.4969}, "formulas'_errors_in_%_of_r²SCAN's_distance": {"ZBL": 0.3, "Kr–C": -1.5, "Molière": 5.8}, "of_the_methods_but_Hartree–Fock": {"spread_in_%_of_r²SCAN's_distance": 0.1, "against_ZBL": "all stop the atoms closer together"}}]}, "momentum_transfer_cross_section": {"about": "The classical scattering integral of 1 − cos θ over the impact area, at that energy in the centre-of-mass frame, by our own quadrature. A calculated curve counts only where it's positive, so the pair's attraction is left out. The nuclear stopping is the energy that the moving atom loses to one at rest, integrated over the impact area, and so is that area times half its loss in a head-on collision. It's for the elements' mean masses, and leaves out electronic stopping.", "values": [{"energy_eV": 100, "area_Å²": {"r²SCAN": 4.53, "LDA": 4.48, "PBE0": 4.53, "ωB97M-V": 4.54, "MP2": 4.53, "CCSD(T)": 4.55, "ZBL": 5.12, "Kr–C": 4.73, "Molière": 5.23}, "formulas'_errors_in_%_of_r²SCAN's_area": {"ZBL": 13.0, "Kr–C": 4.5, "Molière": 15.4}, "nuclear_stopping": {"Sr on Ru": {"energy_in_the_laboratory_eV": 187, "eV_Å²": {"r²SCAN": 421.0, "ZBL": 476.0}}, "Ru on Sr": {"energy_in_the_laboratory_eV": 215, "eV_Å²": {"r²SCAN": 485.0, "ZBL": 549.0}}}}, {"energy_eV": 300, "area_Å²": {"r²SCAN": 3.0, "LDA": 2.98, "PBE0": 3.0, "ωB97M-V": 3.0, "MP2": 3.0, "CCSD(T)": 3.01, "ZBL": 3.14, "Kr–C": 2.97, "Molière": 3.41}, "formulas'_errors_in_%_of_r²SCAN's_area": {"ZBL": 4.6, "Kr–C": -0.9, "Molière": 13.6}, "nuclear_stopping": {"Sr on Ru": {"energy_in_the_laboratory_eV": 560, "eV_Å²": {"r²SCAN": 836.0, "ZBL": 874.0}}, "Ru on Sr": {"energy_in_the_laboratory_eV": 646, "eV_Å²": {"r²SCAN": 964.0, "ZBL": 1010.0}}}}, {"energy_eV": 1000, "area_Å²": {"r²SCAN": 1.7, "LDA": 1.7, "PBE0": 1.7, "ωB97M-V": 1.7, "MP2": 1.7, "CCSD(T)": 1.71, "ZBL": 1.7, "Kr–C": 1.63, "Molière": 1.93}, "formulas'_errors_in_%_of_r²SCAN's_area": {"ZBL": 0.1, "Kr–C": -4.2, "Molière": 13.3}, "nuclear_stopping": {"Sr on Ru": {"energy_in_the_laboratory_eV": 1867, "eV_Å²": {"r²SCAN": 1580.0, "ZBL": 1580.0}}, "Ru on Sr": {"energy_in_the_laboratory_eV": 2154, "eV_Å²": {"r²SCAN": 1830.0, "ZBL": 1830.0}}}}, {"energy_eV": 3000, "area_Å²": {"r²SCAN": 0.888, "LDA": 0.885, "PBE0": 0.887, "ωB97M-V": 0.888, "MP2": 0.888, "CCSD(T)": 0.888, "ZBL": 0.896, "Kr–C": 0.863, "Molière": 1.02}, "formulas'_errors_in_%_of_r²SCAN's_area": {"ZBL": 0.9, "Kr–C": -2.8, "Molière": 14.4}, "nuclear_stopping": {"Sr on Ru": {"energy_in_the_laboratory_eV": 5601, "eV_Å²": {"r²SCAN": 2470.0, "ZBL": 2500.0}}, "Ru on Sr": {"energy_in_the_laboratory_eV": 6461, "eV_Å²": {"r²SCAN": 2850.0, "ZBL": 2880.0}}}}]}, "convergence_with_the_basis": [{"distance_Å": 0.45, "r²SCAN_eV": {"double_zeta": 3451.8, "triple_zeta": 3430.0, "quadruple_zeta": 3427.1}, "triple_over_quadruple_in_%": 0.1}, {"distance_Å": 0.9, "r²SCAN_eV": {"double_zeta": 308.6, "triple_zeta": 307.0, "quadruple_zeta": 305.9}, "triple_over_quadruple_in_%": 0.3}, {"distance_Å": 1.4, "r²SCAN_eV": {"double_zeta": 26.09, "triple_zeta": 25.45, "quadruple_zeta": 25.29}, "triple_over_quadruple_in_%": 0.6}, {"distance_Å": 1.8, "r²SCAN_eV": {"double_zeta": 1.676, "triple_zeta": 1.455, "quadruple_zeta": 1.382}, "triple_over_quadruple_in_%": 5.3}], "against_VASP": {"about": "How close VASP's PAW files can come. These are other runs than those above: r²SCAN without spin and with Fermi smearing of 0.3 eV, for the pair and its atoms, so that both codes treat spin and occupations alike. The values are free energies. VASP had its PBE-made files, a cubic box of 11 Å and the stated cutoff. Its error is against PySCF with all electrons, and includes those of its frozen cores, its overlapping spheres, its cutoff and its box, and that of PySCF's basis. The box's reached 3.5% in tests with Cs, at 3 eV. VASP's error is given as a percentage only where the all-electron repulsion is over 3 eV. A null is a run that didn't converge or finish, as VASP's may not where its spheres overlap far.", "values": [{"distance_Å": 1.0, "all_electrons_eV": 185.0, "VASP_eV": {"Sr_sv and Ru at 400 eV": 127.6, "Sr_sv and Ru_pv at 400 eV": 188.2, "Sr_sv_GW and Ru_sv_GW at 900 eV": 204.4}, "error_in_%": {"Sr_sv and Ru at 400 eV": -31.1, "Sr_sv and Ru_pv at 400 eV": 1.7, "Sr_sv_GW and Ru_sv_GW at 900 eV": 10.5}}, {"distance_Å": 1.1, "all_electrons_eV": 112.6, "VASP_eV": {"Sr_sv and Ru at 400 eV": 82.3, "Sr_sv and Ru_pv at 400 eV": 127.6, "Sr_sv_GW and Ru_sv_GW at 900 eV": 129.8}, "error_in_%": {"Sr_sv and Ru at 400 eV": -26.9, "Sr_sv and Ru_pv at 400 eV": 13.4, "Sr_sv_GW and Ru_sv_GW at 900 eV": 15.3}}, {"distance_Å": 1.2, "all_electrons_eV": 68.57, "VASP_eV": {"Sr_sv and Ru at 400 eV": 54.71, "Sr_sv and Ru_pv at 400 eV": 86.24, "Sr_sv_GW and Ru_sv_GW at 900 eV": 79.95}, "error_in_%": {"Sr_sv and Ru at 400 eV": -20.2, "Sr_sv and Ru_pv at 400 eV": 25.8, "Sr_sv_GW and Ru_sv_GW at 900 eV": 16.6}}, {"distance_Å": 1.3, "all_electrons_eV": 41.29, "VASP_eV": {"Sr_sv and Ru at 400 eV": 36.9, "Sr_sv and Ru_pv at 400 eV": 55.21, "Sr_sv_GW and Ru_sv_GW at 900 eV": 47.41}, "error_in_%": {"Sr_sv and Ru at 400 eV": -10.6, "Sr_sv and Ru_pv at 400 eV": 33.7, "Sr_sv_GW and Ru_sv_GW at 900 eV": 14.8}}, {"distance_Å": 1.4, "all_electrons_eV": 24.09, "VASP_eV": {"Sr_sv and Ru at 400 eV": 23.85, "Sr_sv and Ru_pv at 400 eV": 32.87, "Sr_sv_GW and Ru_sv_GW at 900 eV": 26.73}, "error_in_%": {"Sr_sv and Ru at 400 eV": -1.0, "Sr_sv and Ru_pv at 400 eV": 36.5, "Sr_sv_GW and Ru_sv_GW at 900 eV": 11.0}}, {"distance_Å": 1.5, "all_electrons_eV": 13.21, "VASP_eV": {"Sr_sv and Ru at 400 eV": 14.17, "Sr_sv and Ru_pv at 400 eV": 18.13, "Sr_sv_GW and Ru_sv_GW at 900 eV": 14.03}, "error_in_%": {"Sr_sv and Ru at 400 eV": 7.3, "Sr_sv and Ru_pv at 400 eV": 37.3, "Sr_sv_GW and Ru_sv_GW at 900 eV": 6.3}}, {"distance_Å": 1.6, "all_electrons_eV": 6.396, "VASP_eV": {"Sr_sv and Ru at 400 eV": 7.463, "Sr_sv and Ru_pv at 400 eV": 9.021, "Sr_sv_GW and Ru_sv_GW at 900 eV": 6.525}, "error_in_%": {"Sr_sv and Ru at 400 eV": 16.7, "Sr_sv and Ru_pv at 400 eV": 41.0, "Sr_sv_GW and Ru_sv_GW at 900 eV": 2.0}}, {"distance_Å": 1.8, "all_electrons_eV": -0.193, "VASP_eV": {"Sr_sv and Ru at 400 eV": 0.454, "Sr_sv and Ru_pv at 400 eV": 0.598, "Sr_sv_GW and Ru_sv_GW at 900 eV": -0.231}}, {"distance_Å": 2.0, "all_electrons_eV": -2.244, "VASP_eV": {"Sr_sv and Ru at 400 eV": -1.94, "Sr_sv and Ru_pv at 400 eV": -1.95, "Sr_sv_GW and Ru_sv_GW at 900 eV": -2.252}}, {"distance_Å": 2.2, "all_electrons_eV": -2.704, "VASP_eV": {"Sr_sv and Ru at 400 eV": -2.589, "Sr_sv and Ru_pv at 400 eV": -2.592, "Sr_sv_GW and Ru_sv_GW at 900 eV": -2.711}}]}, "notes_on_the_results": {"doubts": ["At 2.2 Å a coupled-cluster amplitude is over 0.25, so one determinant describes the pair poorly, and MP2 and CCSD(T) are less sure there.", "At 1.5, 1.6, 1.8 Å MP2 is over 1.5 eV and over 10% from CCSD(T), so its second order isn't enough there.", "At 0.4 Å the outermost electron's level is bound by under 1 eV, if at all, so the basis may hold it too tightly."]}, "run_times": ["a free atom's levels in PySCF, in r²SCAN and then Hartree–Fock, to choose its frozen core, 2 runs (1 atoms): 3 to 31 s each on 16 vCPUs (AMD EPYC).", "all-electron runs of a free atom in PySCF: a search of its configurations in r²SCAN, and then LDA, PBE0, ωB97M-V, Hartree–Fock, MP2 and CCSD(T), 2 runs (1 atoms): 43 to 129 s each on 16 vCPUs (AMD EPYC).", "all-electron runs of the pair at each distance in PySCF: a search of its configurations in r²SCAN, and then LDA, PBE0, ωB97M-V, Hartree–Fock, MP2 and CCSD(T) (2 atoms): 5,369 s on 32 vCPUs (Intel Xeon).", "a search of the pair's configurations, in all-electron Hartree–Fock in PySCF (2 atoms): 2,965 s on 16 vCPUs (AMD EPYC).", "all-electron runs of a free atom in PySCF, from each high-spin filling of its s and d orbitals: r²SCAN, LDA, PBE0, ωB97M-V, Hartree–Fock, MP2 and CCSD(T) (1 atoms): 512 s on 16 vCPUs (AMD EPYC).", "all-electron r²SCAN single points without spin in PySCF, of the pair and its atoms (2 atoms): 191 s on 16 vCPUs (AMD EPYC)."]}